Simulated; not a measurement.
{"formula": "LiYBr4", "space_group": "P2/m", "property": "spin–orbit splittings at the band edges", "method": {"name": "r²SCAN with spin–orbit coupling", "program": "dft", "known_error": "In our tests on 11 semiconductors with no atom heavier than tellurium, r²SCAN's split-off energies were typically 5% under the measured ones (in Carrier and Wei, arXiv:cond-mat/0403409), while its gaps are usually too narrow, and its spin splittings have had only one test against measurement (Sakano et al., arXiv:1205.3005)."}, "notes": ["The bands, and so the gap, were made self-consistent with spin–orbit coupling, with no atom moved.", "The crystal has an inversion, which with time reversal keeps every level twofold, so no band's spins are split.", "The remaining notes are on the crystal's structure and ground state.", "The gap of a halide in r²SCAN+rVV10 is typically 25 to 35% too narrow, by our tests."], "caution": "Some of these results are doubtful; see the notes after them.", "structure": {"cell": {"a": 6.85, "b": 4.059, "c": 6.648, "beta": 109.03}, "sites": [["Li", "1a", 0, 0, 0], ["Y", "1e", 0.5, 0.5, 0], ["Br", "2m", 0.255, 0, 0.7447], ["Br", "2n", 0.2371, 0.5, 0.2353]], "relaxed_in": "r²SCAN+rVV10", "starting_structure": "a calculated one from the Alexandria database"}, "values": {"r²SCAN_gap_without_the_coupling_eV": 3.4, "r²SCAN_gap_with_the_coupling_eV": 3.31, "valence_top_at": "Γ", "conduction_bottom_at": "Γ", "valence_spin_splitting_meV": 0, "valence_spin_splitting_coefficient_α_eV_Å": 0, "conduction_spin_splitting_meV": 0, "conduction_spin_splitting_coefficient_α_eV_Å": 0}, "ground_state": {"method": "r²SCAN+rVV10", "program": "dft", "energy_above_hull_meV_per_atom": 15, "magnetic_order": "none"}, "notes_on_the_results": {"notes": ["Without the coupling, the valence edge at Γ has three levels within 325 meV. With it, the second pair of levels there lies 235 meV lower than the first, and the third 413 meV lower. The closest fit to one threefold level has a split-off energy of 211 meV. That doesn't count as a value, since levels so far apart may be unrelated, and fit by chance.", "Without the coupling, the conduction edge isn't a threefold level that lies clear of the other bands, so it gets no split-off energy."]}, "run_times": {"this_property": ["r²SCAN single point, 2 runs (6 atoms): 5 s (54 k-points) and 7 s (240 k-points) on 4 vCPUs (AMD EPYC).", "r²SCAN single point with band energies, 2 runs (6 atoms, 54 k-points): 7 s (bands at 120 k-points) and 7 s (bands at 13 k-points) on 4 vCPUs.", "r²SCAN+SOC single point with band energies (6 atoms, 54 k-points, with a search for the band edges over many further k-points): 9 s on 16 vCPUs (Intel Xeon).", "Together these used 4.1 vCPU-minutes."]}}